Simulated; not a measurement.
{"formula": "Sm3Si6N11", "space_group": "P4bm", "property": "phonon spectrum", "method": {"name": "harmonic phonons by finite displacements in r²SCAN", "program": "Our DFT code for the forces and phonopy 4.13 for the interpolation, with our own scripts for the force constants and sums", "known_error": "In our tests of r²SCAN on insulators without moments, the highest optical frequency at Γ, without any longitudinal shift, was typically 1.3% from the measured one (91 crystals) and the entropy at 298 K 1.2% (62), with nine in ten within about 6 and 4%, but one soft polar mode was 30% too low."}, "notes": ["The force constants are from frozen waves at 6 distinct wavevectors, on a superlattice that is at least 9 Å across.", "The LO–TO splitting is from Born charges and ε∞ found by perturbation theory in our DFT code with r²SCAN.", "The optical frequencies at Γ are without the shift of the longitudinal modes.", "On a superlattice under 10 Å across the displacements may be off by 5% or more, since it has few of the long waves on which they rest.", "The sums over the modes are given whether or not the crystal survives to each temperature, and leave out anharmonicity and thermal expansion.", "The sums also lack the part of the 4f electrons that are held in the core.", "An instability between the calculated wavevectors could be missed, as could a weak one to a uniform strain.", "The Debye temperature is that of a Debye spectrum with the same mean frequency, and can lie far from the usual one, which rests on the sound waves.", "The dispersion's lines are in the reciprocal axes of the conventional cell, and run from Γ up to the wave that doubles the primitive cell. A point with * is interpolated, which is least sure for the lowest branches, and can make a real mode imaginary. At ζ = 0 the longitudinal modes have their shift for that direction. On a superlattice under 10 Å across, a low mode with * can be off by half or more, as one was in our test of HfVGe. Only the lowest and the highest modes are listed, and … stands for the rest.", "Our tests of these vibrations against measurement had no crystal with a partly filled 4f shell in the core.", "The remaining notes are on the crystal's structure and ground state.", "Sm is calculated as trivalent, with its 4f electrons held in the core, so their moment and levels are left out. Its PAW file is pslibrary's, regenerated with an added f projector that was set by agreement with VASP.", "Sm's empty 4f level may really lie below the conduction band, and narrow the gap.", "The gap in r²SCAN is usually too narrow, unless a real 4f level lies inside it."], "values": {"has_imaginary_modes": false, "highest_frequency_cm-1": 1201, "optical_frequencies_at_gamma_cm-1": [78, 78, 86, 100, 108, 108, 108, 110, 126, 138, 150, 150, 158, 158, 171, 185, 191, 191, 197, 197, 198, 212, 217, 229, 230, 230, 230, 259, 266, 266, 287, 295, 297, 299, 299, 303, 315, 315, 335, 357, 369, 369, 400, 400, 405, 405, 406, 420, 420, 421, 438, 449, 449, 450, 454, 475, 478, 478, 500, 500, 500, 503, 517, 522, 522, 554, 555, 555, 558, 575, 579, 583, 583, 625, 648, 648, 657, 669, 673, 675, 675, 691, 700, 722, 722, 727, 727, 730, 747, 768, 773, 856, 863, 863, 866, 872, 883, 883, 917, 918, 926, 926, 937, 937, 957, 961, 964, 967, 981, 1016, 1016, 1025, 1036, 1036, 1067, 1181, 1181], "highest_longitudinal_frequency_at_gamma_cm-1": 1201, "frequencies_at_zone_boundary_cm-1": {"X": [62, 62, 75, 75, 81, 81, 95, 95, 114, 114, 126, 126, 133, 133, 149, 149, 161, 161, 189, 189, 193, 193, 200, 200, 212, 212, 224, 224, 242, 242, 256, 256, 276, 276, 290, 290, 308, 308, 323, 323, 327, 327, 366, 366, 382, 382, 389, 389, 411, 411, 418, 418, 435, 435, 452, 452, 464, 464, 469, 469, 497, 497, 505, 505, 517, 517, 525, 525, 543, 543, 564, 564, 569, 569, 598, 598, 627, 627, 654, 654, 670, 670, 675, 675, 712, 712, 715, 715, 725, 725, 748, 748, 768, 768, 863, 863, 871, 871, 872, 872, 914, 914, 921, 921, 932, 932, 957, 957, 963, 963, 976, 976, 1021, 1021, 1033, 1033, 1064, 1064, 1191, 1191], "M": [71, 71, 74, 74, 80, 80, 101, 101, 106, 106, 128, 128, 139, 139, 147, 147, 161, 161, 188, 188, 190, 190, 193, 193, 211, 211, 231, 231, 245, 245, 248, 248, 264, 264, 280, 280, 318, 318, 348, 348, 349, 349, 366, 366, 368, 368, 378, 378, 404, 404, 411, 411, 428, 428, 462, 462, 464, 464, 478, 478, 496, 496, 501, 501, 516, 516, 523, 523, 544, 544, 559, 559, 575, 575, 598, 598, 623, 623, 644, 644, 670, 670, 696, 696, 706, 706, 716, 716, 722, 722, 750, 750, 766, 766, 866, 866, 873, 873, 873, 873, 912, 912, 921, 921, 925, 925, 962, 962, 966, 966, 974, 974, 1016, 1016, 1035, 1035, 1065, 1065, 1190, 1190], "Z": [81, 81, 84, 91, 91, 97, 108, 108, 117, 117, 128, 129, 144, 144, 144, 154, 154, 160, 168, 180, 205, 205, 214, 214, 224, 244, 244, 248, 254, 254, 278, 278, 283, 294, 294, 297, 302, 319, 329, 329, 342, 357, 358, 358, 363, 372, 377, 377, 380, 389, 401, 401, 401, 411, 421, 437, 442, 452, 452, 468, 468, 491, 491, 495, 509, 510, 513, 513, 540, 540, 543, 552, 579, 579, 594, 608, 612, 634, 635, 635, 660, 676, 687, 687, 708, 728, 740, 740, 742, 770, 770, 781, 802, 825, 855, 863, 863, 875, 876, 879, 879, 911, 918, 928, 928, 953, 953, 960, 970, 970, 982, 1012, 1012, 1012, 1038, 1038, 1041, 1050, 1165, 1165], "A": [81, 81, 91, 91, 93, 93, 110, 110, 120, 120, 130, 130, 138, 138, 150, 150, 156, 156, 197, 197, 201, 201, 223, 223, 224, 224, 248, 248, 256, 256, 259, 259, 296, 296, 303, 303, 316, 316, 324, 324, 328, 328, 358, 358, 360, 360, 381, 381, 399, 399, 399, 399, 418, 418, 435, 435, 438, 438, 466, 466, 470, 470, 482, 482, 503, 503, 510, 510, 544, 544, 550, 550, 583, 583, 614, 614, 617, 617, 641, 641, 656, 656, 701, 701, 707, 707, 730, 730, 763, 763, 792, 792, 798, 798, 860, 860, 869, 869, 882, 882, 886, 886, 925, 925, 932, 932, 967, 967, 981, 981, 992, 992, 1010, 1010, 1033, 1033, 1047, 1047, 1166, 1166], "R": [85, 85, 91, 91, 96, 96, 101, 101, 127, 127, 131, 131, 138, 138, 148, 148, 151, 151, 174, 174, 205, 205, 222, 222, 243, 243, 251, 251, 259, 259, 259, 259, 290, 290, 302, 302, 305, 305, 325, 325, 347, 347, 353, 353, 369, 369, 372, 372, 390, 390, 401, 401, 408, 408, 435, 435, 450, 450, 460, 460, 474, 474, 488, 488, 507, 507, 516, 516, 537, 537, 549, 549, 583, 583, 606, 606, 612, 612, 645, 645, 664, 664, 692, 692, 709, 709, 741, 741, 760, 760, 777, 777, 809, 809, 859, 859, 870, 870, 877, 877, 893, 893, 919, 919, 942, 942, 964, 964, 967, 967, 1000, 1000, 1013, 1013, 1033, 1033, 1046, 1046, 1166, 1166]}, "dispersion_cm-1": {"(ζ, 0, 0)": {"ζ = 0": [0, 0, 0, 78, 78, 86, 100, 108, 108, 110, 112, 126, 138, 150, 151, 158, 163, 171, "…", 1036, 1061, 1067, 1181, 1201], "ζ = 1/4*": [35, 43, 58, 75, 79, 85, 97, 100, 109, 114, 116, 126, 133, 147, 152, "…", 1035, 1062, 1066, 1184, 1198], "ζ = 1/2": [62, 62, 75, 75, 81, 81, 95, 95, 114, 114, 126, 126, 133, 133, 149, 149, 161, 161, 189, 189, 193, 193, 200, 200, 212, 212, 224, 224, 242, 242, "…", 976, 976, 1021, 1021, 1033, 1033, 1064, 1064, 1191, 1191]}, "(ζ, ζ, 0)": {"ζ = 0": [0, 0, 0, 78, 78, 86, 100, 108, 108, 110, 112, 126, 138, 150, 151, 158, 163, 171, "…", 1036, 1061, 1067, 1181, 1201], "ζ = 1/4*": [43, 47, 76, 78, 83, 87, 89, 103, 111, 113, 117, 126, 128, 148, 150, "…", 1034, 1063, 1067, 1185, 1196], "ζ = 1/2": [71, 71, 74, 74, 80, 80, 101, 101, 106, 106, 129, 129, 139, 139, 147, 147, 161, 161, 188, 188, 190, 190, 193, 193, 211, 211, 231, 231, 245, 245, "…", 974, 974, 1016, 1016, 1035, 1035, 1065, 1065, 1190, 1190]}, "(0, 0, ζ)": {"ζ = 0": [0, 0, 0, 78, 78, 86, 100, 108, 108, 110, 110, 126, 138, 150, 150, 158, 158, 171, 191, 191, 197, 197, 198, "…", 1025, 1036, 1036, 1036, 1067, 1181, 1181], "ζ = 1/4*": [62, 62, 85, 85, 86, 98, 99, 110, 112, 112, 123, 124, 140, 147, 147, 159, 159, 165, 182, 190, "…", 1019, 1036, 1036, 1039, 1059, 1173, 1173], "ζ = 1/2": [81, 81, 84, 91, 91, 97, 108, 108, 117, 117, 128, 129, 144, 144, 144, 154, 154, 160, 168, 180, "…", 1012, 1012, 1038, 1038, 1041, 1050, 1165, 1165]}}, "density_of_states": {"bin_width_cm-1": 100, "percent_of_modes": [5, 12, 13, 11, 12, 9, 8, 8, 6, 9, 5, 2]}, "mean_frequency_cm-1": 518, "mean_frequency_by_element_cm-1": {"Sm": 132, "Si": 542, "N": 609}, "debye_temperature_of_the_mean_frequency_K": 993, "widest_gap_cm-1": 98, "branch_groups": [{"branches": 94, "range_cm-1": [0, 825], "kinetic_energy_percent": {"N": 48, "Si": 33, "Sm": 19}}, {"branches": 24, "range_cm-1": [855, 1067], "kinetic_energy_percent": {"N": 81, "Si": 19}}, {"branches": 2, "range_cm-1": [1165, 1201], "kinetic_energy_percent": {"N": 83, "Si": 17}}], "zero_point_energy_meV_per_atom": 96.3, "vibrational_free_energy_meV_per_atom": {"50 K": 96, "100 K": 95, "200 K": 89, "298 K": 77, "600 K": 12, "1000 K": -126}, "vibrational_entropy_J_per_K_mol_atoms": {"50 K": 0.8, "100 K": 3.2, "200 K": 8.7, "298 K": 14.0, "600 K": 27.1, "1000 K": 38.6}, "isochoric_heat_capacity_J_per_K_mol_atoms": {"50 K": 1.9, "100 K": 5.3, "200 K": 11.2, "298 K": 15.4, "600 K": 21.4, "1000 K": 23.5}, "isochoric_specific_heat_at_298_K_J_per_g_K": 0.398, "mean_on_site_force_constant_N_per_m": {"Sm": 195, "Si": 583, "N": 376}, "rms_displacement_along_one_axis_at_298_K_Å": {"Sm": 0.065, "Si": 0.053, "N": 0.069}, "rms_displacement_along_one_axis_at_0_K_Å": {"Sm": 0.031, "Si": 0.038, "N": 0.052}, "rms_displacement_by_axis_at_298_K_Å": {"Sm": {"c": 0.073, "perpendicular to c": 0.06}, "Si": {"c": 0.053, "perpendicular to c": 0.053}, "N": {"c": 0.066, "perpendicular to c": 0.07}}}, "structure": {"cell": {"a": 10.004, "c": 4.854}, "sites": [["Sm", "2a", 0, 0, 0], ["Sm", "4c", 0.1821, 0.6821, 0.0159], ["Si", "4c", 0.3819, 0.8819, 0.0605], ["Si", "8d", 0.0793, 0.2088, 0.5494], ["N", "2b", 0.5, 0, 0.0907], ["N", "4c", 0.3472, 0.8472, 0.7134], ["N", "8d", 0.0773, 0.2271, 0.1958], ["N", "8d", 0.0796, 0.8199, 0.6651]], "relaxed_in": "r²SCAN", "starting_structure": "a calculated one from the Materials Project"}, "ground_state": {"method": "r²SCAN", "program": "our DFT code", "energy_above_hull_meV_per_atom": 0, "magnetic_order_without_4f_moments": "none"}, "notes_on_the_results": {"notes": ["The zone's boundary is listed only where a wave doubles the cell. The softest mode there has 75% of its kinetic energy on Sm, 12% on Si and 12% on N, and moves the atoms mostly along c. Sm moves furthest."]}, "run_times": {"this_property": ["Our DFT code, r²SCAN single point (40 atoms, 32 k-points): 40 s on 4 vCPUs (AMD EPYC).", "Our DFT code, r²SCAN single point, 147 runs: from 17 s (40 atoms, 32 k-points) to 56 s (80 atoms, 16 k-points) on 16 vCPUs, summing to 78 min.", "Our DFT code, r²SCAN DFPT permittivity and Born charges with their ground state (40 atoms, 24 k-points, 96-point k-mesh for the field's response in a reduced basis): 63 s on one H100 GPU.", "phonopy, phonon spectrum and thermal properties from given force constants (40 atoms): 6 s on 4 vCPUs (AMD EPYC).", "phonopy, phonon density of states from given force constants (40 atoms): 3 s on 4 vCPUs (AMD EPYC).", "phonopy, phonon dispersion from given force constants (40 atoms): 2 s on 4 vCPUs (AMD EPYC).", "Together these used 21 vCPU-hours and 63 s of an H100."]}}